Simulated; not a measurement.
{"formula": "Cs3Al2F9", "space_group": "P6_3/mmc", "property": "relaxed structure and formation energy", "method": {"name": "r²SCAN", "program": "dft", "known_error": "On oxides and halides in our tests, it missed measured formation enthalpies by 0.07 eV per atom and volumes by 1% on average. Its competing phases and elements may have used any of our builds. Put on one zero, their energies agreed within 0.13 meV per atom in nine of ten, but about one magnetic run in fifty ended in another state."}, "notes": ["A learned potential took the relaxation's first steps, and DFT finished it. No distortion of lower symmetry was looked for, except any that an order of spins or orbitals brings, so the crystal may be unstable against one.", "The hull is built from a list of measured and predicted phases of these elements, in the same method. Most of those were relaxed by a learned potential and then loosely by DFT, which in a few left the potential's cell as it was.", "A label such as Cs1 counts that element's sites, in the structure's order.", "The formation energy is relative to bcc Cs, fcc Al and F₂ molecules.", "Our list of phases has no other structure of this formula, so none was compared.", "The gap of a halide in r²SCAN is typically 25 to 35% too narrow, by our tests."], "structure": {"cell": {"a": 6.252, "c": 14.503}, "sites": [["Cs", "2c", "1/3", "2/3", 0.25], ["Cs", "4f", "1/3", "2/3", 0.5645], ["Al", "4e", 0, 0, 0.1562], ["F", "6h", 0.874, 0.748, 0.25], ["F", "12k", 0.1415, 0.283, 0.0992]], "relaxed_in": "r²SCAN", "before_relaxation": {"source": "a measured one from the Crystallography Open Database", "space_group": "P6_3/mmc", "cell": {"a": 6.254, "c": 14.719}, "sites": [["Cs", "2c", "1/3", "2/3", 0.25], ["Cs", "4f", "1/3", "2/3", 0.5733], ["Al", "4e", 0, 0, 0.1653], ["F", "6h", 0.8595, 0.719, 0.25], ["F", "12k", 0.1325, 0.265, 0.0958]]}}, "values": {"formation_energy_eV_per_atom": -3.572, "energy_above_hull_meV_per_atom": 0, "cohesive_energy_eV_per_atom": 4.8, "band_gap_eV": 8.02, "gap_is_direct": false, "least_direct_gap_eV": 8.11, "density_g_per_cm3": 4.22, "volume_Å3_per_atom": 17.53, "magnetic_order": "none", "dimensions_of_bonding": 3, "is_polar": false, "nearest_neighbours_Å": {"Al–F": 1.74, "Cs–F": 3.02}, "neighbours": {"Cs1": "12 F (6 at 3.02 and 6 at 3.16 Å) [distorted CsF₁₂ anticuboctahedron]", "Cs2": "12 F (3 at 3.15, 6 at 3.18 and 3 at 3.50 Å) [distorted CsF₁₂ anticuboctahedron]", "Al": "6 F (3 at 1.74 and 3 at 1.93 Å) [AlF₆ octahedron, uneven bonds, angles 76 to 99°]", "F1": "2 Al at 1.93 Å (90° apart) and 4 Cs (2 at 3.16 and 2 at 3.50 Å)", "F2": "1 Al at 1.74 Å and 4 Cs (1 at 3.02, 1 at 3.15 and 2 at 3.18 Å)"}, "shortest_distances_of_other_pairs_Å": {"Al–Al": 2.72, "Cs–Al": 3.85}, "lowest_mixture_of_other_formulas": [{"formula": "Cs2AlF5", "space_group": "Pmn2_1", "share_of_atoms": 0.571, "formation_energy_eV_per_atom": -3.509}, {"formula": "CsAlF4", "space_group": "P-62m", "share_of_atoms": 0.429, "formation_energy_eV_per_atom": -3.653, "structure_is_from": "the Materials Project"}], "energy_above_that_mixture_meV_per_atom": -1}, "measured": ["The calculation began from the structure of COD 3000042 (doi:10.1017/S0885715614001444).", "Measured: volume 17.80 Å³/atom (295 K, diffraction)."], "notes_on_the_results": {"notes": ["Through its 6 F, Al shares a face with 1 Al. That count leaves out Cs.", "The relaxed crystal is itself among the listed phases, and the Materials Project or the COD lists a sample in its space group.", "No moments survive from a start with parallel spins.", "The band gap is indirect, from H to Γ. The least direct gap lies at Γ."]}, "run_times": {"relaxation_and_ground_state": ["The learned potential PET-MAD, first guess at the structure, which DFT may not use (28 atoms): 15 s on 4 vCPUs (AMD EPYC).", "r²SCAN single point, 2 runs (28 atoms): 22 s (32 k-points, spin-polarised) and 26 s (108 k-points) on 4 vCPUs (AMD EPYC).", "r²SCAN relaxation (28 atoms, 32 k-points, 6 steps): 12 s on 16 vCPUs (AMD EPYC).", "r²SCAN single point with band energies, 2 runs (28 atoms, 32 k-points): 8 s (bands at 18 k-points) and 13 s (bands at 41 k-points) on 16 vCPUs (AMD EPYC).", "Together these used 13 vCPU-minutes."]}}